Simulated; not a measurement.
{"formula": "Ca2PdAuAl4", "space_group": "Amm2", "property": "surface energy and work function", "of": {"face": "(1 0 0)", "terminations": ["CaAu, with Al at 1.43 Å beneath it as cut", "Al, with Al at 0.81 Å and CaPd at 2.18 Å beneath it as cut"]}, "method": {"name": "r²SCAN on a slab", "program": "dft", "known_error": "In our r²SCAN tests, work functions were 0.2 eV too low on average and up to 0.7 (37 faces of 16 crystals), and five elements' mean surface energies within 21% of measurement; compounds' are untested."}, "notes": ["The surface stress is rough: in our test on one face of a metal, it went from 0.8 to 1.9 N/m with the mesh and the thickness.", "The cut breaks 22.4 Ca–Al (3.24 to 3.44 Å), 13.5 Au–Al (2.61 to 2.65 Å) and 4.5 Al–Al (2.86 Å) bonds per nm², for the two new faces together.", "The slab's two sides differ, so its energy and stress are their means, and any pair of numbers is in the order of the terminations.", "The slab is bare and stoichiometric. A learned potential (PET-OMat) chose its cut and starting positions, from which r²SCAN relaxed it, with its middle held. A reconstruction may have been missed, and no other thickness was tried.", "The values leave out spin–orbit coupling."], "structure": {"cell": {"a": 7.216, "b": 4.262, "c": 10.458}, "sites": [["Ca", "2a", 0, 0, 0], ["Ca", "2b", 0.5, 0, 0.1233], ["Pd", "2a", 0, 0, 0.2766], ["Au", "2b", 0.5, 0, 0.8429], ["Al", "4c", 0.1896, 0, 0.7152], ["Al", "4c", 0.3021, 0, 0.4048]], "relaxed_in": "r²SCAN", "starting_structure": "a calculated one from the Open Quantum Materials Database", "slab": {"atoms": 16, "thickness_A": 14.4, "surface_cell": {"a": 4.26, "b": 5.65, "gamma": 67.8}}}, "values": {"mean_surface_energy_J_per_m2": 1.34, "work_function_eV": [2.85, 4.28], "mean_tensile_surface_stress_averaged_over_directions_N_per_m": 0.4, "outer_atoms_move_out_from_slab_middle_A": [{"Ca": 0.05, "Au": -0.29}, {"Al": -0.14}]}, "ground_state": {"method": "r²SCAN", "program": "dft", "energy_above_hull_meV_per_atom": 23, "magnetic_order": "none"}, "notes_on_the_results": {"notes": ["Another cut of this face gives 1.31 J/m², as the mean of its two sides.", "Another cut of this face gives 1.38 J/m²."]}, "run_times": {"this_property": ["The learned potential PET-OMat, first guess at the structure, which DFT may not use (8 atoms): 7 s on 4 vCPUs (AMD EPYC).", "The learned potential PET-OMat, screening and relaxations of candidate slabs, 3 runs (at most 112 atoms): from 19 s (1 face) to 2.9 min (14 faces) on 16 vCPUs, summing to 3.7 min.", "r²SCAN relaxation in a fixed cell, 5 runs (cell with vacuum): from 18 s (24 atoms, 45 k-points, 5 steps) to 1.9 min (32 atoms, 35 k-points, 6 steps) on 16 vCPUs, summing to 4.8 min.", "r²SCAN single point, 10 runs: from 15 s (8 atoms, 1,521 k-points) to 2.1 min (32 atoms, 70 k-points, cell with vacuum) on 16 vCPUs, summing to 9.3 min.", "Together these used 4.8 vCPU-hours.", "These runs were for 5 cuts of its faces together."]}}